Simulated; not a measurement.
{"formula": "AuGe5Te4", "space_group": "Cm", "property": "plasma frequency and Fermi velocity", "method": {"name": "r²SCAN+rVV10", "program": "The DFT code and BoltzTraP2 26.3.1", "known_error": "In our tests on 28 metals, its plasma frequencies missed the measured ones by 13% in the median and were mostly too high, most of all in the magnets Fe and FeSn, at 1.7 and 2.6 times the measured."}, "notes": ["BoltzTraP2 interpolated the bands from 1201 irreducible k-points. The sums over the Fermi surface are at 300 K, without spin–orbit coupling. The plasma frequency is Drude's, unscreened. All electrons are taken to have one mean free path λ, which isn't calculated. Correlations that make electrons heavier are left out."], "structure": {"cell": {"a": 29.245, "b": 4.076, "c": 4.208, "beta": 95.8}, "sites": [["Au", "2a", 0, 0, 0], ["Ge", "2a", 0.0885, 0, 0.1089], ["Ge", "2a", 0.2992, 0, 0.3194], ["Ge", "2a", 0.4997, 0, 0.5576], ["Ge", "2a", 0.702, 0, 0.7349], ["Ge", "2a", 0.9093, 0, 0.8869], ["Te", "2a", 0.2014, 0, 0.2807], ["Te", "2a", 0.4028, 0, 0.4411], ["Te", "2a", 0.6045, 0, 0.6854], ["Te", "2a", 0.8054, 0, 0.8711]], "relaxed_in": "r²SCAN+rVV10", "starting_structure": "a calculated one from the Alexandria database"}, "values": {"plasma_frequency_eV": 3.79, "rms_fermi_velocity_1e5_m_per_s": 7.83, "resistivity_times_mean_free_path_1e-16_ohm_m2": 28.8, "lowest_plasma_frequency_eV": 3.25, "highest_plasma_frequency_eV": 4.35, "resistivity_times_mean_free_path_along_best_axis_1e-16_ohm_m2": 22.0, "resistivity_times_mean_free_path_along_worst_axis_1e-16_ohm_m2": 39.1}, "ground_state": {"method": "r²SCAN+rVV10", "program": "dft", "energy_above_hull_meV_per_atom": 116, "magnetic_order": "none"}, "notes_on_the_results": {"notes": ["The plasma frequency is 4.35 eV at 2° from a, 3.69 along b and 3.25 at 2° from the normal to the ab plane, with a root mean square of 3.79. On their own k-mesh, these sums have 0.22 states per eV and atom at the Fermi level.", "The resistivity times λ is 22.0 × 10⁻¹⁶ Ω m² at 3° from the normal to the bc plane, 30.1 along b and 39.1 at 3° from c, with a harmonic mean of 28.8.", "The remaining notes are on the crystal's structure and ground state.", "The crystal's relaxation began in space group P1 with 10 atoms in the primitive cell, and ended within 0.03 Å of the higher symmetry of space group Cm."]}, "run_times": {"this_property": ["r²SCAN+rVV10 single point with band energies, 5 runs (10 atoms, 196 k-points): from 37 s (bands at 163 k-points) to 1.9 min (bands at 1,201 k-points) on 16 vCPUs (Intel Xeon), summing to 6.0 min.", "BoltzTraP2, band interpolation and Boltzmann transport, 3 runs (10 atoms, 5 bands): from 8 s (163 irreducible k-points) to 14 s (1,201 irreducible k-points) on 4 vCPUs (AMD EPYC), summing to 30 s.", "Together these used 97 vCPU-minutes."]}}